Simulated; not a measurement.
{"formula": "Sr3TiGe2O9", "space_group": "P-3m1", "property": "band gap under pressure", "method": {"name": "r²SCAN, from cells of slightly less and more volume with the shape and atoms relaxed, at 0 K", "program": "dft", "known_error": "In our tests of r²SCAN on nine mostly stiff crystals without moments, the gap's dE/d ln V was on average 1.0 eV from the measured one and its dE/dP 7 meV per GPa, though a soft crystal's error per GPa can be many times that."}, "notes": ["The remaining notes are on the crystal's structure and ground state.", "In a wide-gap oxide of Ti, V, Nb, Ta, Mo or W, the gap in r²SCAN is typically 0 to 15% below the measured edge of absorption, by our tests."], "caution": "Some of these results are doubtful; see the notes after them.", "structure": {"cell": {"a": 5.425, "c": 6.646}, "sites": [["Sr", "1a", 0, 0, 0], ["Sr", "2d", "1/3", "2/3", 0.3303], ["Ti", "1b", 0, 0, 0.5], ["Ge", "2d", "1/3", "2/3", 0.8346], ["O", "3e", 0.5, 0, 0], ["O", "6i", 0.1695, 0.8305, 0.6703]], "relaxed_in": "r²SCAN", "starting_structure": "a calculated one from the Alexandria database"}, "values": {"gap_slope_with_pressure_meV_per_GPa": null, "gap_slope_with_log_volume_eV": null, "least_direct_gap_slope_with_log_volume_eV": null, "hydrostatic_bulk_modulus_GPa": 193}, "ground_state": {"method": "r²SCAN", "program": "dft", "energy_above_hull_meV_per_atom": 31, "band_gap_eV": 3.03, "magnetic_order": "none"}, "notes_on_the_results": {"notes": ["With 2% less and more volume (steps of 0.02 in ln V), and the shape and atoms relaxed, the pressure changes by +4.03 and −3.68 GPa, which is a bulk modulus of 193 GPa. Each 1% of volume changes a by 0.33% and c by 0.33%.", "The r²SCAN gap changes by +126 meV when squeezed and by −144 meV when stretched. Those make no single slope. The squeezed side alone gives a dE/d ln V of −6.29 eV and the stretched side −7.19, and neither counts as a result.", "The least direct gap changes by +97 meV when squeezed and by −132 meV when stretched. Those make no single slope. The squeezed side alone gives a dE/d ln V of −4.86 eV and the stretched side −6.62, and neither counts as a result."]}, "run_times": {"this_property": ["r²SCAN relaxation in a fixed cell, 5 runs (15 atoms, 288 k-points): from 7 s (1 step) to 14 s (5 steps) on 16 vCPUs (AMD EPYC), summing to 50 s.", "r²SCAN single point with band energies, 3 runs (15 atoms, 72 k-points, bands at 45 k-points): 10 to 12 s each on 4 vCPUs (AMD EPYC), summing to 34 s.", "Together these used 16 vCPU-minutes."]}}